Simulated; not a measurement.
{"fragment": "CH3OH", "formula": "CH4O", "covered_by": "O*, 6 in the cell, or 5.9 a nm²", "face": "Ru(0001)", "about": "Part of a network of reactions for the thermal atomic layer deposition of Ru on itself. The slab was cut from the crystal at rev-vdW-DF2's lattice (a = 2.711, c = 4.276 Å), and is 6.4 Å thick, with its lowest 50% of atoms held. In rev-vdW-DF2's tests of this slab with Cl, CO and an adatom, a finer k-mesh than the energies' moved an energy of adsorption by up to 0.01 eV (0.5%), a wider cell (where the site was the same) by 0.01 eV (0.6%), and more held layers by 0.07 eV (3.3%), where the percentages are of those energies' mean size.", "method": "Plane-wave PAW DFT in our DFT code. rev-vdW-DF2 made the structures and vibrations, from starts that learned potentials proposed, and r²SCAN+rVV10, optB88-vdW and RPBE are single points on those structures. optB88-vdW is close kin to rev-vdW-DF2, so their agreement shows little. RPBE has no dispersion, so it binds large fragments too weakly, to the slab and to each other. A star marks what is adsorbed. Energies are electronic, with no zero-point energy unless they say so. PET-MAD ran with D3 dispersion. The slab is Ru64, with its lowest 32 atoms held, in a cell of 1.02 nm² by 25 Å, with a dipole correction. Its k-mesh is 2×2 shifted for structures and 3×3 shifted for energies, which are extrapolated from a Gaussian smearing of 0.2 eV. Each energy had a search for lower electronic states. rev-vdW-DF2's also tested for a magnet, and the other methods have spin only where it found one. In a bond or a structure the slab's atoms are marked (s) and the layer's (l), and z is from the slab's highest atom under the layer alone. Atoms count as bonded within 1.22 times the sum of their covalent radii plus 0.1 Å, and hollows of different stacking aren't told apart. Wavenumbers are with the slab held still, so by the reduced mass the stretch of a bond to one of its atoms is too low, by up to about half where that atom is much the lighter. The layer is held still too, so the stretch of a heavy atom's bond to one of its light atoms can be several times too low. The layer's copies are spectators, and whatever the equation names is added to them. Every structure has that same count, which stay whole on the slab but are arranged anew, and its energy is taken against the layer alone, as its own search arranged it, which needn't be the lowest way. What is added can squeeze the spectators into the rest of a small cell, which can cost more than on a wide face at this coverage. Only a metal atom that is added, bare or in a complex, may bond to spectators, and not if one of its ligands is their like. Any other bond to one counts as another species, and so as another step. Whether such a layer would form, or last at a process's temperature, isn't tested here.", "the_layer_alone_in_rev-vdW-DF2": {"copies_by_their_bonds": {"O to 3 Ru": 6}}, "known_errors": ["Against 9 binding energies of H, O and small molecules on Ru, Rh and Ir, derived from measurements, the mean absolute error was 0.33 eV (29% of the mean size) in rev-vdW-DF2, 0.49 (43%) in r²SCAN+rVV10, 0.33 (29%) in optB88-vdW and 0.29 (25%) in RPBE. In rev-vdW-DF2, all of them were too strong. RPBE's error is mostly that of NH₃ and two alkanes, which it binds too weakly or not at all. In rev-vdW-DF2, 7 differences between them of over 0.2 eV (0.61 on average) were 25% off, and 100% had the right sign. So rev-vdW-DF2 missed our pass mark (0.2 eV and 25%, with differences under 50% off and 85% right in sign). Trends between faces are barely tested. No measured case had a halogen, a precursor or a large ligand, or was on Mo or a compound.", "That check is of clean faces. Among spectators only two values were checked, water's binding among O on Ru and CO's barrier to burning among O on Rh (with 0.44 of a layer, against the measured 0.5), and the mean absolute error was 0.18 eV (20% of the mean size) in rev-vdW-DF2, 0.33 (37%) in r²SCAN+rVV10, 0.18 (21%) in optB88-vdW and 0.27 (30%) in RPBE. These are too few for a pass.", "A lower arrangement may exist. A fragment that is no step's reactant has seldom had such a start.", "Of 161 random states and tops on covered faces, a search twice as long from another seed found one lower by over 0.1 eV for 29 (18%), by 1.12 eV at most, and only a higher one for 25. It found one for 1 of the 2 that had none.", "In 14 random cases with no spin in the narrower cells, VASP's r²SCAN+rVV10 gave the saddles' heights over their two ends within 0.008 eV of this program's on average (1.0% of their mean size), and 0.04 eV at worst."], "search": "The learned potential PET-MAD relaxed 72 starts, and then 32 changes to the lowest. Another learned potential relaxed the lowest again. DFT relaxed 4 of the proposed structures.", "reaction": "CH3OH(g) → CH3OH*", "its_energy_eV": {"covered": {"rev-vdW-DF2": -1.03, "r²SCAN+rVV10": -1.21, "optB88-vdW": -1.08, "RPBE": -0.31, "range": "0.90 eV, 99% of their mean size (0.18 eV without RPBE)", "signs": "agree"}, "clean": {"rev-vdW-DF2": -0.76, "r²SCAN+rVV10": -0.92, "optB88-vdW": -0.78, "RPBE": -0.12}}, "rise_from_the_clean_face_eV": {"rev-vdW-DF2": -0.27, "r²SCAN+rVV10": -0.29, "optB88-vdW": -0.3, "RPBE": -0.18, "range": "0.12 eV, 46% of their mean size (0.03 eV without RPBE)", "signs": "agree"}, "in_rev-vdW-DF2": {"bonded": "O to 1 Ru", "bonded_on_the_clean_face": "O to 1 Ru", "bonds_to_the_slab_Å": {"O5–Ru(s)": [2.23]}, "own_bonds_Å": {"C1–H2": 1.1, "C1–H3": 1.1, "C1–H4": 1.09, "C1–O5": 1.45, "O5–H6": 0.98}, "bader_charge_e": 0.09, "bader_charges_e": {"C1": 0.44, "H2": 0.05, "H3": 0.03, "H4": 0.05, "O5": -1.07, "H6": 0.59}, "work_function_eV": {"the_layer_alone": 5.8, "with_it": 4.96}, "wavenumbers_cm-1": "54 108 138 181 191 283 586 959 1076 1132 1324 1417 1434 1442 2950 3030 3058 3480", "to_the_nearest_spectators_Å": ["H6–O(l) 2.06", "H2–O(l) 2.60", "O5–O(l) 3.21"], "structure_Å": "C1 0.00 0.00 3.12; H2 -0.72 0.82 3.05; H3 -0.05 -0.49 4.10; H4 1.01 0.38 2.95; O5 -0.24 -1.00 2.10; H6 -1.13 -1.41 2.24; Ru(s) -0.10 -0.73 -0.10; O(l) -2.66 -2.27 1.16; O(l) 0.01 2.40 1.11; O(l) 2.53 -2.28 1.11"}, "run_times": ["a search for a fragment's layers with the learned potential PET-MAD (82 atoms): 707 s on 16 vCPUs (AMD EPYC).", "anneals by molecular dynamics, and relaxations with a learned potential, and not DFT (70 atoms): 83 s on one shared H100.", "relaxations with a learned potential, and not DFT, 2 runs (70 to 76 atoms): 1 to 2 s each on one shared H100.", "rev-vdW-DF2 relaxation of a slab in our DFT code, 8 runs (70 to 76 atoms): 28 to 498 s each on 16 vCPUs (AMD EPYC, Intel Xeon).", "rev-vdW-DF2 single point on a slab in our DFT code, with a search for lower electronic states, 4 runs (70 to 76 atoms): 23 to 344 s each on 16 vCPUs (AMD EPYC).", "a search for a fragment's poses with the learned potential PET-MAD (70 atoms): 134 s on 16 vCPUs (AMD EPYC).", "a search for a fragment's poses among spectators with the learned potential PET-MAD (76 atoms): 280 s on 16 vCPUs (AMD EPYC).", "r²SCAN+rVV10 single point on a slab in our DFT code, with a search for lower electronic states, 2 runs (70 to 76 atoms): 134 to 162 s each on 16 vCPUs (AMD EPYC).", "optB88-vdW single point on a slab in our DFT code, with a search for lower electronic states, 2 runs (70 to 76 atoms): 44 to 75 s each on 16 vCPUs (AMD EPYC, Intel Xeon).", "RPBE single point on a slab in our DFT code, with a search for lower electronic states, 2 runs (70 to 76 atoms): 31 to 52 s each on 16 vCPUs (AMD EPYC).", "rev-vdW-DF2 force constants of an adsorbate by finite differences in our DFT code (76 atoms): 648 s on 16 vCPUs (AMD EPYC)."]}